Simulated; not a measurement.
{"formula": "Ca2LaCu4Ga2", "space_group": "C2/m", "property": "optical response and colour of a metal", "method": {"name": "r²SCAN", "program": "dft", "known_error": "In our tests on 21 metals, its reflectance near 633 nm missed the measured one by 4 percentage points in the median, but by 19 to 28 in copper, TiN and AuAl₂, and in an earlier test by 38 in VN."}, "notes": ["The spectrum is that of independent particles, without local fields or spin–orbit coupling. The free electrons' damping isn't calculated, but taken as 0.1 eV. The transitions between bands are smeared by 0.1 eV, and their lifetimes, which would smooth peaks and dips, are left out.", "A reflectance is a flat surface's at normal incidence, and the colour is that of its mirror reflection in daylight. They and ε are means over polarisations. The film is free-standing and has that mean ε, and the sunlight is AM1.5G. The sphere is far smaller than the wavelength, and a value for a range is a mean over photon energy.", "r²SCAN puts the filled d bands of Cu too high, so any transitions from them begin too low, in a true metal by some tenths of an eV. r²SCAN misplaces the f levels of La, so the transitions from or to them are unreliable.", "The lowest plasmon is taken as the first energy at which ε₁ rises through zero with an ε₂ under 2, or under 5 if that zero is sharp. The strongest peak of energy loss can lie far higher. Over 8 eV ε₁ often grazes zero, so the plasmon can be many eV wide, and another zero could have counted. Its energy hasn't been tested against measurement."], "values": {"unscreened_plasma_energy_of_free_electrons_eV": 3.58, "least_unscreened_plasma_energy_over_polarisations_eV": 2.81, "polarisation_of_plasmon_and_onset": "in the direction in which the crystal conducts best", "lowest_plasmon_eV": 12.06, "interband_onset_eV": null, "reflectance_percent": {"450 nm": 51, "550 nm": 61, "633 nm": 64, "650 nm": 65}, "permittivity_at_633_nm": {"ε1": -9.5, "ε2": 13}, "interband_ε2": {"0.5 eV": 84, "0.75 eV": 49, "1 eV": 35, "1.25 eV": 26, "1.5 eV": 24, "2 eV": 12, "3 eV": 6.2, "5 eV": 6.3}, "plasmonic_quality_−ε1/ε2_at_633_nm": 0.74, "colour_CIELAB": {"L*": 82, "a*": -1, "b*": 9, "C*": 9}, "sunlight_absorbed_by_an_opaque_piece_percent": 36, "daylight_through_a_10_nm_film_percent": 36, "width_of_hyperbolic_range_eV": 0.0, "absorption_of_a_small_sphere_in_water_um2_per_um3": {"400 to 700 nm": 28, "700 to 1350 nm": 5.0}, "mean_interband_ε2_from_800_to_2500_nm": 40}, "structure": {"cell": {"a": 10.437, "b": 4.246, "c": 8.318, "beta": 101.56}, "sites": [["Ca", "4i", 0.3744, 0, 0.6134], ["La", "2a", 0, 0, 0], ["Cu", "4i", 0.0825, 0, 0.637], ["Cu", "4i", 0.2614, 0, 0.9141], ["Ga", "4i", 0.3243, 0, 0.2211]], "relaxed_in": "r²SCAN", "starting_structure": "a calculated one from the Open Quantum Materials Database"}, "ground_state": {"method": "r²SCAN", "program": "dft", "energy_above_hull_meV_per_atom": 29, "magnetic_order": "none"}, "notes_on_the_results": {"notes": ["The free electrons' plasma energy is 3.58 eV (4.5 along b, 3.2 at 48° from c and 2.8 at 37° from a). The plasmon is given for light polarised in the direction in which the crystal conducts best. That polarisation's ε₁ first rises through zero at 3.59 eV, but with an ε₂ of 5.1 that is too damped to count as a plasmon. The lowest zero that is sharp, or has little loss, is the plasmon at 12.06 eV.", "For light polarised in the direction in which the crystal conducts best, the ε₂ of the transitions between bands is already over 1 at 0.3 eV, the lowest energy that is looked at, so no onset is given. A clear window, in which it stays under 1 just above the plasmon, is looked for only where the plasmon lies under 5 eV.", "At 633 nm, by axis, ε is −14 + 17i at 31° from c, −11 + 11i along b and −3.9 + 11i at 20° from a. Depending on the polarisation, the reflectance runs from 53 to 70%, a contrast of 18 points by the unrounded values.", "The absorption of a small sphere of it in water has no strong, clear peak between 0.5 and 5 eV, but rises to 77 μm² per μm³ by 5 eV. The sphere's plasmon needs ε₁ near −3.5 and a small ε₂.", "From 2.65 eV to 4.25 eV, ε₁ is negative for one polarisation and positive for another, and that is the widest of several such stretches. But to count as hyperbolic it has to be larger in size than ε₂ in both, and no such range is 0.05 eV wide. Within that stretch it comes nearest at 3.20 eV, where ε is −3.4 + 6.9i at 40° from c and 2.3 + 7.2i at 28° from a."]}, "run_times": {"this_property": ["r²SCAN single point with independent-particle optics (9 atoms, 400 k-points, 200-point k-mesh for the optics, 143 bands, k·p interpolation between the k-points): 57 s on 16 vCPUs (AMD EPYC)."]}}